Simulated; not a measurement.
{"material": "amorphous Ca₀.₈Ge₀.₂O₁.₂ on SiGe", "family": "amorphous insulators on silicon, germanium and other cubic channels", "design": {"channel": "SiGe", "host": "Ca", "guest": "Ge", "share": 0.2, "nitrogen": 0}, "what": "one periodic stack of amorphous Ca₀.₈Ge₀.₂O₁.₂ and SiGe(001), with two interfaces", "formula": "Ca48Ge56O88Si44", "method": "A stack is periodic, with two abrupt interfaces on SiGe(001), and has no native oxide, interlayer, hydrogen or fixed charge. The insulator has just enough extra anions to take the electrons of the faces' cut bonds. The channel is an unstrained, ordered cell of eight atoms, and not a random alloy. The insulator was melted and quenched between the faces by the learned potential PET-MAD, with every mass set to 25 u, under restraints that keep the channel whole, its back bonds free of anions, the anions apart and the film unpolarised. Then r²SCAN relaxed it for up to about eight steps at one k-point, with the channel's inner planes held, and lined up the two sides by the potentials at their atoms. The insulator's edges are medians over 6 cells of the glass alone, which PET-MAD quenched and r²SCAN relaxed. They are from PBE0 with 1/ε∞ of exact exchange, in one snapshot of PET-MAD's zero-point and 300 K vibrations. The channel's edges are HSE06's at r²SCAN's lattice, with the valence edge raised as spin–orbit coupling raises r²SCAN's. The code is our DFT code, but for the channel's lattice and spin–orbit shift and the glass's ε∞, which are VASP's.", "check_against_measurements": {"summary": "This method failed its check, against internal photoemission from one group on 12 channels and photoemission from seven groups on silicon. Between channels, a change in the insulator's conduction edge over the channel's valence edge was 0.68 eV off (root mean square), where 0.5 was allowed and predicting no change gives 0.70. A change of insulator was 0.69 eV off for electrons, against 0.64, and 0.87 for holes, against 0.92. Without silica, both were about twice as far off as predicting no change. Against internal photoemission, the conduction edges of insulators other than silica lay 0.5 eV too low on silicon, on average, and 0.5 eV too high on germanium. Barriers for holes were 0.7 eV too high on average, and Al₂O₃'s and HfO₂'s on silicon 0.9 to 2.3 eV too high. Nine of the alloy channels weren't compared, SiGe among them. The channel's gap, which the barrier for electrons subtracts, is unchecked, as are the density, the permittivity and the bonds.", "properties": {}}, "caveats": ["The potential feels no long-range field, and it sets where the ions near the interface end up, and so the interface's dipole. Melting eight pairs again in r²SCAN moved their mean barriers by up to 0.7 eV, and the standard errors leave that out.", "A stack has a gap if r²SCAN gives it over 0.3 eV at its one k-point. The others are averaged in, and the mean is unsound if they are the majority.", "By our own rule, a cell is partly crystallised if its cations' strongest Bragg peak is over half a perfect crystal's. Glassy ones have 0.15 to 0.4 of it, and some lie between.", "The hybrid's gaps of these glasses can miss those of real films by about 2 eV either way. Silica's is 9.9 eV against a measured 8.9 (Afanas'ev and Stesmans, 2000)."], "this_stack": {"electron_barrier_ev": 0.983, "hole_barrier_ev": 3.458, "r2scan_gap_at_one_k_point_ev": 0.813}, "mean_of_all_stacks": {"electron_barrier_ev": 1.367, "hole_barrier_ev": 3.074, "percent_with_a_gap": 90.0}, "partly_crystallised": false, "strongest_bragg_peak_of_the_cations": 0.193, "mean_atom_of_the_channel_faces": {"bonds_to_insulator_anions": 2.125, "bonds_to_insulator_cations": 0.0, "bonds_along_the_face": 0.0, "share_with_under_four_bonds": 0.0}, "largest_force_left_ev_angstrom": 0.137, "quench_ps": 13.8, "structure_from_learned_potential": {"lattice_angstrom": [[11.106, 0.0, 0.0], [0.0, 11.106, 0.0], [0.0, 0.0, 34.839]], "sites_fractional": [["Si", 0.0135, 0.9867, 0.4035], ["Ge", 0.2918, 0.2848, 0.3985], ["Si", 0.0114, 0.4767, 0.396], ["Ge", 0.279, 0.7639, 0.3949], ["Si", 0.4926, 0.9806, 0.4011], ["Ge", 0.7802, 0.274, 0.4021], ["Si", 0.5103, 0.5146, 0.4027], ["Ge", 0.7587, 0.715, 0.3987], ["Si", 0.1376, 0.3688, 0.3558], ["Ge", 0.3935, 0.1246, 0.3606], ["Si", 0.1299, 0.8779, 0.3585], ["Ge", 0.3962, 0.6256, 0.3568], ["Si", 0.6292, 0.3815, 0.3627], ["Ge", 0.8901, 0.1196, 0.3633], ["Si", 0.6356, 0.8724, 0.3628], ["Ge", 0.897, 0.6144, 0.3564], ["Si", 0.0046, 0.2471, 0.3197], ["Ge", 0.2524, 0.0083, 0.3198], ["Si", 0.009, 0.7529, 0.3187], ["Ge", 0.2535, 0.5072, 0.3186], ["Si", 0.5113, 0.2544, 0.3205], ["Ge", 0.7517, 0.0042, 0.3218], ["Si", 0.5133, 0.7577, 0.319], ["Ge", 0.7496, 0.5006, 0.3192], ["Si", 0.1223, 0.125, 0.2789], ["Ge", 0.3778, 0.375, 0.2789], ["Si", 0.1223, 0.625, 0.2789], ["Ge", 0.3778, 0.875, 0.2789], ["Si", 0.6223, 0.125, 0.2789], ["Ge", 0.8778, 0.375, 0.2789], ["Si", 0.6223, 0.625, 0.2789], ["Ge", 0.8778, 0.875, 0.2789], ["Si", 0.0027, 0.0, 0.2391], ["Ge", 0.2472, 0.25, 0.2391], ["Si", 0.0027, 0.5, 0.2391], ["Ge", 0.2472, 0.75, 0.2391], ["Si", 0.5027, 0.0, 0.2391], ["Ge", 0.7472, 0.25, 0.2391], ["Si", 0.5027, 0.5, 0.2391], ["Ge", 0.7472, 0.75, 0.2391], ["Si", 0.1223, 0.375, 0.1992], ["Ge", 0.3778, 0.125, 0.1992], ["Si", 0.1223, 0.875, 0.1992], ["Ge", 0.3778, 0.625, 0.1992], ["Si", 0.6223, 0.375, 0.1992], ["Ge", 0.8778, 0.125, 0.1992], ["Si", 0.6223, 0.875, 0.1992], ["Ge", 0.8778, 0.625, 0.1992], ["Si", 0.0027, 0.25, 0.1594], ["Ge", 0.2472, 0.0, 0.1594], ["Si", 0.0027, 0.75, 0.1594], ["Ge", 0.2472, 0.5, 0.1594], ["Si", 0.5027, 0.25, 0.1594], ["Ge", 0.7472, 0.0, 0.1594], ["Si", 0.5027, 0.75, 0.1594], ["Ge", 0.7472, 0.5, 0.1594], ["Si", 0.1223, 0.125, 0.1195], ["Ge", 0.3778, 0.375, 0.1195], ["Si", 0.1223, 0.625, 0.1195], ["Ge", 0.3778, 0.875, 0.1195], ["Si", 0.6223, 0.125, 0.1195], ["Ge", 0.8778, 0.375, 0.1195], ["Si", 0.6223, 0.625, 0.1195], ["Ge", 0.8778, 0.875, 0.1195], ["Si", 0.0036, 0.9978, 0.0818], ["Ge", 0.2551, 0.2508, 0.0777], ["Si", 0.003, 0.502, 0.0784], ["Ge", 0.2553, 0.7427, 0.079], ["Si", 0.5038, 0.0007, 0.0781], ["Ge", 0.7454, 0.2547, 0.0807], ["Si", 0.5036, 0.4995, 0.0803], ["Ge", 0.7511, 0.7508, 0.0767], ["Si", 0.1262, 0.3784, 0.0388], ["Ge", 0.3982, 0.1369, 0.0361], ["Si", 0.1272, 0.8744, 0.0442], ["Ge", 0.3881, 0.6187, 0.0361], ["Si", 0.6091, 0.3679, 0.0415], ["Ge", 0.8878, 0.1329, 0.0448], ["Si", 0.6224, 0.8791, 0.036], ["Ge", 0.8898, 0.6282, 0.0352], ["Si", 0.0268, 0.2309, 0.0035], ["Ge", 0.241, 0.0145, 0.006], ["Si", 0.0434, 0.7436, 0.9986], ["Ge", 0.2348, 0.5101, 0.9925], ["Si", 0.5222, 0.1985, 0.981], ["Ge", 0.7464, 0.0364, 0.003], ["Si", 0.5248, 0.7296, 0.9958], ["Ge", 0.735, 0.5011, 0.0033], ["O", 0.0925, 0.0665, 0.4334], ["Ca", 0.4403, 0.4594, 0.8158], ["Ca", 0.2237, 0.7515, 0.6313], ["O", 0.9272, 0.4367, 0.6808], ["Ca", 0.6282, 0.6667, 0.4743], ["Ge", 0.2848, 0.5043, 0.8935], ["O", 0.6966, 0.7237, 0.5786], ["O", 0.9641, 0.1347, 0.8886], ["Ca", 0.7379, 0.8251, 0.7032], ["O", 0.5166, 0.3877, 0.6026], ["O", 0.7185, 0.8152, 0.7679], ["O", 0.681, 0.1069, 0.8373], ["O", 0.596, 0.8272, 0.8375], ["O", 0.9181, 0.5715, 0.75], ["Ca", 0.747, 0.0219, 0.7814], ["Ge", 0.7222, 0.8539, 0.5511], ["O", 0.1198, 0.122, 0.9913], ["O", 0.6445, 0.9799, 0.574], ["Ca", 0.6771, 0.3959, 0.6517], ["Ge", 0.6435, 0.1719, 0.7233], ["O", 0.8139, 0.6814, 0.4462], ["O", 0.3559, 0.4545, 0.7536], ["Ca", 0.0459, 0.7771, 0.5536], ["O", 0.9589, 0.8797, 0.7169], ["O", 0.1042, 0.8777, 0.5025], ["O", 0.0099, 0.1282, 0.6506], ["Ge", 0.0033, 0.2528, 0.5438], ["Ge", 0.6686, 0.0205, 0.6251], ["Ca", 0.7921, 0.244, 0.9387], ["O", 0.9828, 0.3663, 0.5096], ["Ca", 0.38, 0.2877, 0.5572], ["O", 0.3835, 0.8843, 0.4125], ["O", 0.5448, 0.1543, 0.7622], ["O", 0.2472, 0.9479, 0.961], ["O", 0.806, 0.6586, 0.6737], ["O", 0.2661, 0.6538, 0.8814], ["Ge", 0.2607, 0.0254, 0.8722], ["Ca", 0.2026, 0.0332, 0.549], ["Ca", 0.5869, 0.356, 0.4784], ["Ca", 0.0601, 0.254, 0.4565], ["O", 0.7944, 0.942, 0.6416], ["O", 0.6386, 0.6378, 0.9834], ["Ca", 0.6918, 0.289, 0.5692], ["O", 0.9742, 0.6221, 0.517], ["Ca", 0.517, 0.5696, 0.7287], ["Ca", 0.8261, 0.0054, 0.8702], ["O", 0.0617, 0.1368, 0.5148], ["Ca", 0.9149, 0.7659, 0.7858], ["O", 0.6517, 0.8507, 0.5068], ["O", 0.1066, 0.6726, 0.6877], ["O", 0.762, 0.4423, 0.9576], ["O", 0.2486, 0.2962, 0.4478], ["O", 0.4697, 0.8899, 0.7729], ["Ca", 0.2631, 0.9261, 0.4671], ["O", 0.674, 0.0225, 0.7083], ["Ca", 0.5798, 0.7491, 0.6352], ["Ca", 0.4606, 0.56, 0.5686], ["O", 0.3347, 0.118, 0.5952], ["O", 0.2338, 0.7237, 0.4423], ["O", 0.6247, 0.6227, 0.4062], ["O", 0.4283, 0.4506, 0.887], ["O", 0.536, 0.0466, 0.4388], ["O", 0.2218, 0.1519, 0.8998], ["Ca", 0.0453, 0.126, 0.8247], ["Ca", 0.4387, 0.9337, 0.7071], ["O", 0.8011, 0.0024, 0.9563], ["Ge", 0.7001, 0.739, 0.8645], ["Ca", 0.0639, 0.0115, 0.9341], ["Ca", 0.8702, 0.4889, 0.4733], ["O", 0.5684, 0.2757, 0.6939], ["O", 0.2374, 0.0453, 0.8225], ["O", 0.3844, 0.4166, 0.4008], ["O", 0.668, 0.1793, 0.9912], ["Ca", 0.4599, 0.0555, 0.8134], ["Ge", 0.5744, 0.783, 0.788], ["O", 0.2202, 0.8885, 0.6884], ["O", 0.726, 0.8489, 0.9004], ["O", 0.4176, 0.0123, 0.8762], ["O", 0.8742, 0.8967, 0.5487], ["Ge", 0.8388, 0.5436, 0.7071], ["O", 0.23, 0.4618, 0.9407], ["Ca", 0.256, 0.7728, 0.9345], ["Ca", 0.0262, 0.7225, 0.4593], ["Ca", 0.4636, 0.1922, 0.6412], ["O", 0.9961, 0.8136, 0.9608], ["Ca", 0.1974, 0.7669, 0.8289], ["O", 0.1511, 0.6519, 0.9833], ["O", 0.489, 0.3236, 0.9609], ["Ca", 0.4283, 0.9328, 0.5809], ["O", 0.8138, 0.4345, 0.6037], ["Ge", 0.6402, 0.2594, 0.8432], ["O", 0.4951, 0.0949, 0.9499], ["Ca", 0.5352, 0.9302, 0.9191], ["O", 0.7475, 0.2673, 0.4513], ["O", 0.101, 0.6312, 0.5957], ["O", 0.6473, 0.6119, 0.8876], ["O", 0.3489, 0.1282, 0.6892], ["O", 0.5437, 0.7455, 0.6969], ["Ca", 0.2031, 0.0607, 0.6491], ["O", 0.2127, 0.4043, 0.8595], ["O", 0.8843, 0.1926, 0.5704], ["O", 0.1753, 0.8964, 0.8845], ["O", 0.712, 0.3693, 0.815], ["O", 0.0678, 0.5259, 0.436], ["Ca", 0.9626, 0.3083, 0.6275], ["O", 0.702, 0.4728, 0.7178], ["Ca", 0.8133, 0.5692, 0.5568], ["O", 0.3698, 0.9743, 0.5198], ["O", 0.1347, 0.7678, 0.7622], ["O", 0.9735, 0.2794, 0.9639], ["Ca", 0.4209, 0.2323, 0.9022], ["O", 0.462, 0.7744, 0.9565], ["Ca", 0.8916, 0.0612, 0.6947], ["O", 0.3228, 0.477, 0.5294], ["O", 0.1063, 0.3129, 0.5772], ["O", 0.7951, 0.1964, 0.7397], ["Ca", 0.577, 0.4825, 0.9301], ["O", 0.8273, 0.6896, 0.84], ["O", 0.4927, 0.5221, 0.4509], ["Ca", 0.9447, 0.0121, 0.6014], ["O", 0.9788, 0.4393, 0.8732], ["O", 0.5296, 0.6327, 0.7893], ["Ca", 0.5502, 0.0421, 0.5016], ["O", 0.9139, 0.9751, 0.8125], ["O", 0.6926, 0.5035, 0.5107], ["Ca", 0.7966, 0.7909, 0.9563], ["Ca", 0.2888, 0.5041, 0.4601], ["O", 0.5483, 0.2328, 0.5264], ["O", 0.9356, 0.8943, 0.4292], ["O", 0.4106, 0.7319, 0.6022], ["Ca", 0.8451, 0.3723, 0.768], ["O", 0.4828, 0.2611, 0.8363], ["O", 0.9138, 0.3758, 0.4135], ["Ca", 0.1241, 0.4997, 0.5468], ["Ca", 0.0815, 0.2986, 0.9093], ["Ca", 0.1415, 0.5589, 0.7476], ["O", 0.1088, 0.5851, 0.8126], ["Ge", 0.1047, 0.8124, 0.7139], ["Ca", 0.9469, 0.9839, 0.4897], ["O", 0.6778, 0.1769, 0.6265], ["O", 0.5296, 0.963, 0.6408], ["Ge", 0.0755, 0.4473, 0.8339], ["O", 0.6721, 0.3116, 0.8904], ["Ca", 0.9743, 0.6, 0.6422], ["Ca", 0.3908, 0.2632, 0.7333], ["O", 0.1329, 0.918, 0.5981], ["O", 0.0326, 0.3357, 0.8005], ["Ca", 0.7903, 0.489, 0.8631]]}, "structure_after_r2scan": {"lattice_angstrom": [[11.106, 0.0, 0.0], [0.0, 11.106, 0.0], [0.0, 0.0, 34.839]], "sites_fractional": [["Si", 0.9994, 0.978, 0.4018], ["Ge", 0.2787, 0.2762, 0.3971], ["Si", 0.0012, 0.4712, 0.3952], ["Ge", 0.2691, 0.7635, 0.3945], ["Si", 0.4828, 0.9761, 0.4011], ["Ge", 0.7682, 0.2713, 0.4001], ["Si", 0.4955, 0.5077, 0.4014], ["Ge", 0.7441, 0.7092, 0.3985], ["Si", 0.1301, 0.3659, 0.3552], ["Ge", 0.3871, 0.1202, 0.3603], ["Si", 0.1236, 0.8757, 0.3577], ["Ge", 0.386, 0.6245, 0.3569], ["Si", 0.6214, 0.3788, 0.3617], ["Ge", 0.8807, 0.1166, 0.3629], ["Si", 0.6271, 0.8675, 0.3635], ["Ge", 0.8897, 0.6149, 0.3572], ["Si", 0.9991, 0.2437, 0.3191], ["Ge", 0.2487, 0.0045, 0.3192], ["Si", 0.0046, 0.7497, 0.3183], ["Ge", 0.2488, 0.5032, 0.3182], ["Si", 0.5064, 0.2509, 0.32], ["Ge", 0.7454, 0.9982, 0.3214], ["Si", 0.5077, 0.7535, 0.3189], ["Ge", 0.7462, 0.4975, 0.319], ["Si", 0.1223, 0.125, 0.2789], ["Ge", 0.3778, 0.375, 0.2789], ["Si", 0.1223, 0.625, 0.2789], ["Ge", 0.3778, 0.875, 0.2789], ["Si", 0.6223, 0.125, 0.2789], ["Ge", 0.8778, 0.375, 0.2789], ["Si", 0.6223, 0.625, 0.2789], ["Ge", 0.8778, 0.875, 0.2789], ["Si", 0.0027, 0.0, 0.2391], ["Ge", 0.2472, 0.25, 0.2391], ["Si", 0.0027, 0.5, 0.2391], ["Ge", 0.2472, 0.75, 0.2391], ["Si", 0.5027, 0.0, 0.2391], ["Ge", 0.7472, 0.25, 0.2391], ["Si", 0.5027, 0.5, 0.2391], ["Ge", 0.7472, 0.75, 0.2391], ["Si", 0.1223, 0.375, 0.1992], ["Ge", 0.3778, 0.125, 0.1992], ["Si", 0.1223, 0.875, 0.1992], ["Ge", 0.3778, 0.625, 0.1992], ["Si", 0.6223, 0.375, 0.1992], ["Ge", 0.8778, 0.125, 0.1992], ["Si", 0.6223, 0.875, 0.1992], ["Ge", 0.8778, 0.625, 0.1992], ["Si", 0.0027, 0.25, 0.1594], ["Ge", 0.2472, 0.0, 0.1594], ["Si", 0.0027, 0.75, 0.1594], ["Ge", 0.2472, 0.5, 0.1594], ["Si", 0.5027, 0.25, 0.1594], ["Ge", 0.7472, 0.0, 0.1594], ["Si", 0.5027, 0.75, 0.1594], ["Ge", 0.7472, 0.5, 0.1594], ["Si", 0.1223, 0.125, 0.1195], ["Ge", 0.3778, 0.375, 0.1195], ["Si", 0.1223, 0.625, 0.1195], ["Ge", 0.3778, 0.875, 0.1195], ["Si", 0.6223, 0.125, 0.1195], ["Ge", 0.8778, 0.375, 0.1195], ["Si", 0.6223, 0.625, 0.1195], ["Ge", 0.8778, 0.875, 0.1195], ["Si", 0.0004, 0.999, 0.0817], ["Ge", 0.2528, 0.2508, 0.0777], ["Si", 0.9994, 0.5024, 0.0786], ["Ge", 0.2493, 0.7456, 0.0793], ["Si", 0.499, 0.0028, 0.0778], ["Ge", 0.74, 0.2592, 0.0804], ["Si", 0.5039, 0.4978, 0.0803], ["Ge", 0.7456, 0.7521, 0.0767], ["Si", 0.117, 0.3719, 0.0394], ["Ge", 0.3867, 0.1323, 0.0349], ["Si", 0.119, 0.8733, 0.043], ["Ge", 0.377, 0.6136, 0.0382], ["Si", 0.5986, 0.3625, 0.0392], ["Ge", 0.876, 0.1294, 0.0452], ["Si", 0.6114, 0.8766, 0.0352], ["Ge", 0.8754, 0.6221, 0.0353], ["Si", 0.0134, 0.2263, 0.0041], ["Ge", 0.2297, 0.0098, 0.0027], ["Si", 0.0247, 0.7385, 0.0013], ["Ge", 0.2185, 0.5066, 0.9943], ["Si", 0.506, 0.196, 0.9806], ["Ge", 0.7379, 0.0327, 0.0014], ["Si", 0.5046, 0.7238, 0.997], ["Ge", 0.7191, 0.5001, 0.0001], ["O", 0.0755, 0.0519, 0.4343], ["Ca", 0.4354, 0.4624, 0.8209], ["Ca", 0.1774, 0.7436, 0.6317], ["O", 0.8601, 0.4255, 0.6787], ["Ca", 0.6054, 0.6559, 0.4727], ["Ge", 0.2452, 0.5045, 0.8937], ["O", 0.6567, 0.7144, 0.5784], ["O", 0.917, 0.1373, 0.8904], ["Ca", 0.6948, 0.8225, 0.7028], ["O", 0.4677, 0.3749, 0.6004], ["O", 0.6806, 0.8053, 0.767], ["O", 0.6462, 0.1087, 0.8351], ["O", 0.5655, 0.8323, 0.8364], ["O", 0.8646, 0.5599, 0.7492], ["Ca", 0.7086, 0.0112, 0.7822], ["Ge", 0.6818, 0.8432, 0.5505], ["O", 0.1065, 0.1194, 0.9895], ["O", 0.6031, 0.9694, 0.5731], ["Ca", 0.6349, 0.3842, 0.6508], ["Ge", 0.5943, 0.1684, 0.7247], ["O", 0.7944, 0.6752, 0.4467], ["O", 0.3021, 0.4603, 0.7498], ["Ca", 0.0052, 0.7641, 0.5529], ["O", 0.9139, 0.8804, 0.7148], ["O", 0.0703, 0.8633, 0.5022], ["O", 0.9623, 0.1213, 0.6489], ["Ge", 0.9634, 0.2396, 0.5415], ["Ge", 0.6239, 0.0157, 0.6237], ["Ca", 0.7711, 0.2495, 0.9368], ["O", 0.9565, 0.3524, 0.5068], ["Ca", 0.341, 0.2736, 0.553], ["O", 0.3712, 0.8838, 0.4141], ["O", 0.4882, 0.1607, 0.7617], ["O", 0.2412, 0.9497, 0.9563], ["O", 0.7575, 0.6539, 0.6735], ["O", 0.2216, 0.6537, 0.8818], ["Ge", 0.2158, 0.0218, 0.873], ["Ca", 0.1601, 0.0175, 0.5478], ["Ca", 0.5586, 0.3411, 0.4741], ["Ca", 0.042, 0.2419, 0.4548], ["O", 0.7479, 0.938, 0.6417], ["O", 0.6224, 0.6396, 0.983], ["Ca", 0.6488, 0.2845, 0.5661], ["O", 0.9396, 0.609, 0.5164], ["Ca", 0.4613, 0.5765, 0.7282], ["Ca", 0.7764, 0.0017, 0.8736], ["O", 0.0225, 0.1211, 0.5137], ["Ca", 0.869, 0.7474, 0.7892], ["O", 0.6107, 0.838, 0.5064], ["O", 0.0585, 0.6664, 0.6884], ["O", 0.7326, 0.4529, 0.9516], ["O", 0.2321, 0.2845, 0.4464], ["O", 0.4376, 0.8952, 0.7722], ["Ca", 0.2284, 0.918, 0.4654], ["O", 0.6259, 0.0187, 0.7101], ["Ca", 0.5364, 0.7441, 0.6345], ["Ca", 0.4099, 0.5496, 0.5688], ["O", 0.2915, 0.1063, 0.5932], ["O", 0.215, 0.7192, 0.4406], ["O", 0.6105, 0.6156, 0.4058], ["O", 0.3878, 0.4483, 0.8876], ["O", 0.5308, 0.0442, 0.4382], ["O", 0.1812, 0.1508, 0.8999], ["Ca", 0.9968, 0.1214, 0.828], ["Ca", 0.3969, 0.934, 0.7068], ["O", 0.8041, 0.9935, 0.9564], ["Ge", 0.6519, 0.736, 0.8668], ["Ca", 0.0211, 0.0137, 0.9365], ["Ca", 0.8407, 0.4724, 0.4711], ["O", 0.5247, 0.2655, 0.6919], ["O", 0.19, 0.0424, 0.8233], ["O", 0.3752, 0.404, 0.4001], ["O", 0.6545, 0.1696, 0.9865], ["Ca", 0.4118, 0.0565, 0.8136], ["Ge", 0.5359, 0.784, 0.788], ["O", 0.1744, 0.8819, 0.6885], ["O", 0.6742, 0.8404, 0.9047], ["O", 0.3715, 0.0003, 0.8757], ["O", 0.834, 0.885, 0.5476], ["Ge", 0.7813, 0.536, 0.7068], ["O", 0.2018, 0.4602, 0.9421], ["Ca", 0.2002, 0.7691, 0.9353], ["Ca", 0.0034, 0.7088, 0.4583], ["Ca", 0.4173, 0.1866, 0.639], ["O", 0.9846, 0.8032, 0.961], ["Ca", 0.1427, 0.7672, 0.8314], ["O", 0.1325, 0.6455, 0.9865], ["O", 0.466, 0.3212, 0.9609], ["Ca", 0.3864, 0.9241, 0.5796], ["O", 0.7657, 0.4244, 0.6013], ["Ge", 0.598, 0.2558, 0.8444], ["O", 0.4737, 0.0964, 0.9479], ["Ca", 0.47, 0.9185, 0.9239], ["O", 0.7317, 0.273, 0.4493], ["O", 0.0551, 0.6189, 0.5966], ["O", 0.5816, 0.6062, 0.8826], ["O", 0.2993, 0.1287, 0.6872], ["O", 0.4967, 0.7491, 0.6957], ["Ca", 0.156, 0.0533, 0.6483], ["O", 0.1637, 0.4077, 0.8612], ["O", 0.8403, 0.1838, 0.5674], ["O", 0.1233, 0.8971, 0.8854], ["O", 0.6491, 0.3807, 0.8168], ["O", 0.0551, 0.5161, 0.4362], ["Ca", 0.9133, 0.2991, 0.6245], ["O", 0.6408, 0.4737, 0.7172], ["Ca", 0.7748, 0.5601, 0.5551], ["O", 0.3313, 0.9679, 0.5185], ["O", 0.0836, 0.7629, 0.7624], ["O", 0.9505, 0.2761, 0.9658], ["Ca", 0.3837, 0.23, 0.9047], ["O", 0.4271, 0.7516, 0.9587], ["Ca", 0.8427, 0.0609, 0.6937], ["O", 0.2807, 0.4661, 0.528], ["O", 0.0611, 0.3003, 0.5766], ["O", 0.7451, 0.1944, 0.7416], ["Ca", 0.5294, 0.4941, 0.9341], ["O", 0.7847, 0.684, 0.8455], ["O", 0.4721, 0.5171, 0.4495], ["Ca", 0.8995, 0.003, 0.6002], ["O", 0.9319, 0.437, 0.877], ["O", 0.4845, 0.6368, 0.7886], ["Ca", 0.514, 0.0304, 0.5005], ["O", 0.869, 0.9654, 0.816], ["O", 0.6651, 0.4856, 0.5084], ["Ca", 0.7783, 0.7868, 0.957], ["Ca", 0.2662, 0.4957, 0.4581], ["O", 0.5106, 0.2227, 0.523], ["O", 0.9182, 0.8828, 0.4257], ["O", 0.365, 0.7235, 0.6022], ["Ca", 0.7926, 0.3702, 0.7713], ["O", 0.4405, 0.2534, 0.8395], ["O", 0.9029, 0.3697, 0.4112], ["Ca", 0.0832, 0.4865, 0.546], ["Ca", 0.0481, 0.2992, 0.9104], ["Ca", 0.1002, 0.5567, 0.7495], ["O", 0.0472, 0.5874, 0.8141], ["Ge", 0.0569, 0.8081, 0.714], ["Ca", 0.9122, 0.9677, 0.4867], ["O", 0.6348, 0.1716, 0.624], ["O", 0.4846, 0.9599, 0.6395], ["Ge", 0.0239, 0.4486, 0.8367], ["O", 0.6371, 0.304, 0.8909], ["Ca", 0.927, 0.5917, 0.6435], ["Ca", 0.3425, 0.2684, 0.7303], ["O", 0.0876, 0.9071, 0.598], ["O", 0.9788, 0.3353, 0.804], ["Ca", 0.7418, 0.4842, 0.8703]]}, "definitions": "The barrier for holes is the channel's valence edge less the insulator's, and that for electrons is the insulator's conduction edge less the channel's. By our own rule, the glass's valence edge passes over one filled level for every 20 anions, which in oxides usually puts it 0.2 to 0.7 eV under the highest, and with nitrogen can put it further. Its conduction edge passes over up to as many empty levels that are spread over fewer than ten atoms.", "run_times": ["r²SCAN and HSE06 on the channel's crystal in our DFT code (8 atoms): 40 s on 16 vCPUs (AMD EPYC).", "melt, quench and vibrations of the glass with PET-MAD, 6 runs (110 atoms): 808 to 2,620 s each on 4 vCPUs (AMD EPYC, Intel Xeon).", "r²SCAN relaxation of the glass in our DFT code, 6 runs (110 atoms): 103 to 399 s each on 16 vCPUs (AMD EPYC).", "levels of the glass in our DFT code, once with HSE06 and twice with dielectric-dependent PBE0, 6 runs (110 atoms): 391 to 839 s each on 16 vCPUs (AMD EPYC, Intel Xeon).", "melt and quench of the insulator on the channel with PET-MAD, 10 runs (236 atoms): 780 to 1,781 s each on 16 vCPUs (AMD EPYC, Intel Xeon).", "r²SCAN relaxation of the stack in our DFT code, 10 runs (236 atoms): 218 to 435 s each on 16 vCPUs (AMD EPYC, Intel Xeon)."]}